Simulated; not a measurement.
{"formula": "Be2(BO3)(OH)", "space_group": "Pbca", "property": "cell", "units": {"volume": "Å³ per atom", "a": "Å", "b": "Å", "c": "Å"}, "notes": ["A calculated cell leaves out zero-point and thermal expansion, unless its method names them.", "The starting structure is a calculated one from the Materials Project, with 64 atoms in the primitive cell.", "A method without structure_from relaxed the crystal itself. Its time sums all of its runs on this crystal, with any search of magnetic orders. A method with structure_from starts from that ground state, whose runs its time leaves out, and so does one with relaxed_again_from, which then relaxes the crystal by its own method. Runs on elements and free atoms, which many crystals share, are mostly left out too. Machines differ, so like runs' times can differ severalfold. K-points are counted before symmetry."], "calculated": {"the local density approximation": [{"method": "LDA", "program": "dft", "values": {"volume": 7.81, "a": 4.381, "b": 9.624, "c": 11.852}, "vCPU_hours": 0.41, "longest_run": "LDA single point with band energies (64 atoms, 20 k-points, bands at 54 k-points): 49 s on 16 vCPUs (Intel Xeon)"}], "GGAs": [{"method": "BLYP", "program": "dft", "values": {"volume": 8.72, "a": 4.481, "b": 10.037, "c": 12.409}, "vCPU_hours": 0.42, "longest_run": "BLYP single point (64 atoms, 72 k-points): 44 s on 16 vCPUs (Intel Xeon)"}, {"method": "PBE", "program": "dft", "values": {"volume": 8.51, "a": 4.459, "b": 9.946, "c": 12.282}, "vCPU_hours": 0.25, "longest_run": "PBE single point (64 atoms, 72 k-points): 15 s on 16 vCPUs (AMD EPYC)"}, {"method": "PBEsol", "program": "dft", "values": {"volume": 8.19, "a": 4.427, "b": 9.804, "c": 12.078}, "vCPU_hours": 0.36, "longest_run": "PBEsol single point (64 atoms, 84 k-points): 44 s on 16 vCPUs (Intel Xeon)"}, {"method": "revPBE", "program": "dft", "values": {"volume": 8.8, "a": 4.489, "b": 10.076, "c": 12.458}, "vCPU_hours": 0.39, "longest_run": "revPBE single point with band energies (64 atoms, 20 k-points, bands at 4 k-points): 42 s on 4 vCPUs (AMD EPYC)"}, {"method": "RPBE", "program": "dft", "values": {"volume": 8.88, "a": 4.498, "b": 10.106, "c": 12.505}, "vCPU_hours": 0.23, "longest_run": "RPBE relaxation (64 atoms, 20 k-points, 7 steps): 18 s on 16 vCPUs (AMD EPYC)"}], "GGAs with dispersion forces": [{"method": "PBE+D3", "program": "dft", "values": {"volume": 8.21, "a": 4.442, "b": 9.778, "c": 12.093}, "vCPU_hours": 0.25, "longest_run": "PBE+D3 single point with band energies (64 atoms, 20 k-points, bands at 4 k-points): 42 s on 4 vCPUs (AMD EPYC)"}, {"method": "revPBE+D3", "program": "dft", "values": {"volume": 8.16, "a": 4.451, "b": 9.715, "c": 12.074}, "vCPU_hours": 0.25, "longest_run": "revPBE+D3 single point (64 atoms, 72 k-points): 15 s on 16 vCPUs (AMD EPYC)"}], "meta-GGAs": [{"method": "r²SCAN", "program": "dft", "values": {"volume": 8.19, "a": 4.426, "b": 9.762, "c": 12.139}, "vCPU_hours": 0.45, "longest_run": "r²SCAN single point (64 atoms, 20 k-points, spin-polarised): 46 s on 16 vCPUs (Intel Xeon)"}, {"method": "r²SCAN+D3", "program": "dft", "values": {"volume": 8.06, "a": 4.419, "b": 9.685, "c": 12.06}, "vCPU_hours": 0.23, "longest_run": "r²SCAN+D3 relaxation (64 atoms, 20 k-points, 7 steps): 11 s on 16 vCPUs (AMD EPYC)"}, {"method": "r²SCAN+D4", "program": "dft", "values": {"volume": 8.08, "a": 4.418, "b": 9.697, "c": 12.067}, "vCPU_hours": 0.25, "longest_run": "r²SCAN+D4 single point with band energies (64 atoms, 20 k-points, bands at 54 k-points): 15 s on 16 vCPUs (AMD EPYC)"}, {"method": "r²SCAN+rVV10", "program": "dft", "values": {"volume": 8.07, "a": 4.42, "b": 9.687, "c": 12.059}, "vCPU_hours": 0.46, "longest_run": "r²SCAN+rVV10 single point (64 atoms, 20 k-points, spin-polarised): 46 s on 16 vCPUs (Intel Xeon)"}], "hybrid functionals": [{"method": "B3LYP", "program": "dft", "values": {"volume": 8.45, "a": 4.441, "b": 9.916, "c": 12.288}, "vCPU_hours": 0.88, "longest_run": "B3LYP relaxation (64 atoms, 6 k-points, 6 steps): 53 s on 16 vCPUs (AMD EPYC)"}, {"method": "HSE06", "program": "dft", "values": {"volume": 8.28, "a": 4.42, "b": 9.833, "c": 12.186}, "vCPU_hours": 0.79, "longest_run": "r²SCAN single point (64 atoms, 20 k-points, spin-polarised): 46 s on 16 vCPUs (Intel Xeon)"}, {"method": "HSE06+D3", "program": "dft", "values": {"volume": 8.03, "a": 4.407, "b": 9.691, "c": 12.031}, "vCPU_hours": 0.83, "longest_run": "r²SCAN+rVV10 single point (64 atoms, 20 k-points, spin-polarised): 46 s on 16 vCPUs (Intel Xeon)"}, {"method": "HSEsol", "program": "dft", "values": {"volume": 8.05, "a": 4.397, "b": 9.726, "c": 12.044}, "vCPU_hours": 1.7, "longest_run": "HSEsol relaxation (64 atoms, 6 k-points, 5 steps): 2.8 min on 16 vCPUs (AMD EPYC)"}, {"method": "PBE0", "program": "dft", "values": {"volume": 8.27, "a": 4.42, "b": 9.829, "c": 12.183}, "vCPU_hours": 0.85, "longest_run": "r²SCAN single point (64 atoms, 20 k-points, spin-polarised): 46 s on 16 vCPUs (Intel Xeon)"}, {"method": "r²SCAN0", "program": "dft", "values": {"volume": 8.06, "a": 4.402, "b": 9.702, "c": 12.084}, "vCPU_hours": 0.85, "longest_run": "r²SCAN0 relaxation (64 atoms, 6 k-points, 6 steps): 49 s on 16 vCPUs (AMD EPYC)"}, {"method": "r²SCANh", "program": "dft", "values": {"volume": 8.15, "a": 4.417, "b": 9.742, "c": 12.126}, "vCPU_hours": 0.96, "longest_run": "r²SCANh relaxation (64 atoms, 6 k-points, 5 steps): 74 s on 16 vCPUs (AMD EPYC)"}]}}